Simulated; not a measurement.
{"formula": "Ti3Pd4Sb4", "space_group": "Pm", "property": "magnetic ground state among collinear orders", "method": {"name": "r²SCAN", "program": "dft", "known_error": "On metals with no moment on V to Ni or in an f shell in our tests, it told rightly whether a magnet has a net moment or is an antiferromagnet in 4 of 7, gave moments to 7 of 18 that have no magnetic order, and made weak magnets' moments several times too large. Its competing phases and elements may have used any of our builds. Put on one zero, their energies agreed within 0.13 meV per atom in nine of ten, but about one magnetic run in fifty ended in another state."}, "notes": ["The moments are spins alone, and a site's is that within a sphere whose radius is about 0.4 of its atom's shortest bond.", "A label such as Ti1 counts that element's sites, in the structure's order.", "The values with spin–orbit coupling rest on a further run, with no atom moved and the spins started along c. All the others leave it out."], "caution": "Some of these results are doubtful; see the notes after them.", "values": {"magnetic_order": "antiferromagnetic", "kind_of_order_is_decided_in_this_method": false, "net_moment_μB_per_formula_unit": 0.0, "site_moments_μB": {"Ti1": [0.35, -0.35], "Ti2": [0.4, -0.4]}, "with_spin_orbit": {"sizes_of_spin_moments_μB": {"Ti": {"from": 0.0, "to": 0.41}}}, "without_it_on_the_same_k_points": {"sizes_of_spin_moments_μB": {"Ti": {"from": 0.0, "to": 0.41}}}, "list_of_orders": [{"order": "the ground state's order (spins opposed in all of the Ti1–Ti1 pairs at 4.09 Å and none of the Ti1–Ti2 pairs at 7.85 Å)", "energy_meV_per_magnetic_atom": -1.3}, {"order": "spins opposed in all of the Ti1–Ti1 pairs at 4.09 Å and all of the Ti1–Ti2 pairs at 7.85 Å", "energy_meV_per_magnetic_atom": -1.1}, {"order": "no moments", "energy_meV_per_magnetic_atom": 0}]}, "structure": {"cell": {"a": 6.597, "b": 4.119, "c": 7.875, "beta": 90.61}, "sites": [["Ti", "1a", 0, 0, 0], ["Ti", "1a", 0.4866, 0, 0.0949], ["Ti", "1b", 0.5748, 0.5, 0.4999], ["Pd", "1a", 0.4141, 0, 0.7353], ["Pd", "1a", 0.8888, 0, 0.3611], ["Pd", "1b", 0.1835, 0.5, 0.2286], ["Pd", "1b", 0.6659, 0.5, 0.8588], ["Sb", "1a", 0.2947, 0, 0.4164], ["Sb", "1a", 0.8232, 0, 0.6844], ["Sb", "1b", 0.2547, 0.5, 0.8986], ["Sb", "1b", 0.7687, 0.5, 0.1798]], "relaxed_in": "r²SCAN", "starting_structure": "a calculated one from the Open Quantum Materials Database"}, "ground_state": {"method": "r²SCAN", "program": "dft", "energy_above_hull_meV_per_atom": 98}, "notes_on_the_results": {"notes": ["By their coarse meshes of k-points, the list's energies can be several meV off.", "The crystal lies 98 meV per atom above another structure of this formula, one from OQMD in space group I-42m.", "The magnetic order is undecided, since the lowest states are too close to rank with confidence. The values are for one of them. Spins are parallel out to 3.48 Å, and opposed in all of the Ti1–Ti1 pairs at 4.12 Å and in all of the Ti2–Ti2 pairs at 4.12 Å. The spins form alternating (010) layers, 4.1 Å apart. Only some starts reach its moments, and DFT often gives such a metal moments that the real one lacks, so this one's may not be real.", "This is the lowest state found from 19 collinear starts. The list's distances and energies, per magnetic atom, are from rougher runs with fewer k-points, on the structure relaxed from parallel spins. With the two compared states relaxed and with the full k-points, this state lies 2.5 meV per magnetic atom below the state without moments. The atoms that count as magnetic here are 2/3 of the Ti."]}}